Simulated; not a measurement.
{"reaction": "Si5H12 + HF → Si(SiH3)3F + SiH4", "what": "Exchange of SiH3 in neopentasilane with HF, in the gas", "ligands": {"SiH3": "silyl"}, "about": "Each species is calculated as one uncharged molecule in vacuum, in its lowest form found, whatever its form in a real solid, liquid or vapour. Molecules are chosen to fill series, and some have never been made.", "series": ["Exchange of X in SiX4 with HF, in the gas", "Exchange of SiH3 in Si(SiH3)4 with a co-reactant, in the gas"], "method": {"program": "The DFT code, in Gaussian basis sets, with all electrons and scalar relativity (X2C).", "structures": "Shapes, conformers and spins were searched with the learned potential OrbMol-v2. The lowest few of each spin were then relaxed in PBE0-D3(BJ), which also gave the harmonic vibrations. That used x2c-TZVPPall on C and H, and the energies' basis on other atoms.", "energies": "Single points on those structures, each with a search for lower electronic states, in x2c-TZVPPall (quadruple zeta from K on) with added diffuse functions, and with no counterpoise correction. Open shells are unrestricted, and so is a singlet where that lowers it. Each species has the spin that is lowest in ωB97M-V, which is the main method. ωB97M(2) is a double hybrid.", "CCSD(T)": "On restricted Hartree–Fock orbitals, in x2c-TZVPPall, plus MP2's change on going to x2c-QZVPPall with added diffuse functions. Hf to Hg instead have cc-pwCVTZ-PP and cc-pwCVQZ-PP, with core potentials. The valence is correlated, with any shells just under it, and the rest is frozen. It isn't extrapolated to a complete basis.", "thermal_terms": "An ideal gas at 1 bar, of rigid rotors with PBE0-D3(BJ)'s unscaled harmonic vibrations. The entropy of modes under about 100 cm⁻¹ is damped by Grimme's formula. Only one conformer counts, so entropies and free energies of floppy molecules are rough. All the methods share these terms, and the spin–orbit shift.", "charges_and_bond_orders": "Intrinsic charges and spin populations come from the DFT code's own form of intrinsic atomic orbitals, and bond orders are Wiberg–Mayer indices in similar orbitals.", "spin_orbit_coupling": "Only degenerate radicals' first-order lowering is counted, from their PBE0 orbitals, or for a free atom from the DFT code's built-in PBE atom."}, "check_against_measurements": "This reaction counts as unchecked, as the check had too few cases like it. On 30 measured exchange enthalpies (nearly all the mean, per ligand, of replacing all of a centre's halides, methyls or hydrides with HF or water), ωB97M-V is off by a mean of 5 kJ/mol (11%), and passes the marks that were set beforehand.", "check_of_the_search": "Of 139 random reactions that were searched again, with 2.5 times the effort and other random starts, 0 of 263 species and 2 of 32 saddles came out over 4 kJ/mol lower. The largest fall in a barrier was 41 kJ/mol (13%). The reaction enthalpies moved by a mean of 0.1 kJ/mol (0.04%). That leaves out 1 whose repeat hadn't ended.", "products_less_reactants": {"enthalpy_at_298_K_kJ_per_mol": {"ωB97M-V": -89.5, "PBE0-D3(BJ)": -65.4, "r²SCAN-D4": -83.1, "ωB97M(2)": -86.8, "CCSD(T)": -83.2}, "agreement": "The 5 values agree on its sign. They span 24 kJ/mol, or 27% of ωB97M-V's.", "its_parts_kJ_per_mol": {"ωB97M-V electronic energy": -83.3, "spin–orbit shift": 0.0, "PBE0-D3(BJ) zero-point energy": -3.0, "heating to 298 K": -3.2}, "PBE0-D3(BJ)_entropy_at_298_K_J_per_mol_K": 6, "ωB97M-V_Gibbs_energy_at_1_bar_kJ_per_mol": {"298 K": -91, "500 K": -95, "700 K": -98}, "D3(BJ)_dispersion's_part_of_PBE0's_value_kJ_per_mol": 9.9}, "barrier": {"path": "One step, in the reactant's spin, in which one molecule of the co-reactant binds to the centre, and passes a hydrogen to the leaving ligand's donor atom. No other mechanism was searched, and one may be faster. Any complex of the two reactants isn't calculated here. Where a Lewis acid meets a base such as NH3 or H2O, the barrier from their complex can be higher by 100 kJ/mol or more.", "search": "It's the lowest found in 16 tries with the learned potential OrbMol-v2, refined in PBE0-D3(BJ). Only the potential's own saddle, which lies close by, was followed downhill to both sides.", "check_against_measurements": "This kind of step is unchecked, as the check had no such case. A check on 9 measured activation energies (of β-hydride elimination from alkyls of B, Al and Ga, and of the decay of SiH4, Si2H6 and GeH4) missed its marks, as only 5 gave a saddle in PBE0. With ωB97M-V added for such saddles, 9 of the same cases give one, and ωB97M-V is off by a mean of 10 kJ/mol (6.3%), and most on Si2H6, whose saddle lies under its products. Its changes between like molecules are 83% off, and too few are clear for a verdict.", "from_the_separate_reactants_to_the_saddle_without_tunnelling": {"enthalpy_at_298_K_kJ_per_mol": {"ωB97M-V": 159.8, "PBE0-D3(BJ)": 157.9, "r²SCAN-D4": 144.4, "ωB97M(2)": 169.9, "CCSD(T)": 178.8}, "agreement": "The 5 values agree on its sign. They span 34 kJ/mol, or 22% of ωB97M-V's.", "its_parts_kJ_per_mol": {"ωB97M-V electronic energy": 170.9, "spin–orbit shift": 0.0, "PBE0-D3(BJ) zero-point energy": -5.7, "heating to 298 K": -5.4}, "PBE0-D3(BJ)_entropy_at_298_K_J_per_mol_K": -128, "ωB97M-V_Gibbs_energy_at_1_bar_kJ_per_mol": {"298 K": 198, "500 K": 222, "700 K": 245}, "D3(BJ)_dispersion's_part_of_PBE0's_value_kJ_per_mol": -7.9}, "saddle_in_PBE0-D3(BJ)": {"imaginary_wavenumber_cm⁻¹": 1105, "breaking": [{"bond": "F–H", "length_Å": 1.257, "order": 0.25}, {"bond": "Si–Si", "length_Å": 2.612, "order": 0.46}], "forming": [{"bond": "Si–H", "length_Å": 1.752, "order": 0.41}, {"bond": "Si–F", "length_Å": 2.02, "order": 0.22}], "moving_hydrogen's_intrinsic_charge_e": 0.2, "centre's_intrinsic_charge_e": 0.28, "atoms_Å": "Si 0.000 0.000 0.000; Si 0.506 -2.269 0.519; H 0.968 -3.014 -0.683; H -0.575 -3.055 1.174; H 1.650 -2.161 1.470; Si -0.336 0.986 2.091; H 0.082 2.410 2.080; H 0.440 0.244 3.119; H -1.781 0.897 2.426; Si 1.895 0.511 -1.273; H 1.619 0.148 -2.687; H 3.040 -0.306 -0.789; H 2.236 1.952 -1.186; Si -2.151 -1.133 -0.955; H -1.496 -2.256 -1.665; H -3.254 -0.602 -1.807; H -2.710 -1.561 0.348; F -0.884 1.591 -0.877; H -1.421 0.459 -0.977"}}, "rates": {"method": "Transition-state theory for this one path, with no tunnelling or recrossing, for a free precursor molecule in 100 Pa of the co-reactant. It's capped where the step or its reverse would outrun the collisions of hard spheres 5 Å across. Where the two bind by over about 90 kJ/mol, most of the precursor can be held as their complex, and reacts more slowly than this. It's the forward rate alone, in the high-pressure limit, so a small molecule at a reactor's pressure can be far slower, and a surface far faster. The rates aren't checked against measurements, and an error of 10 kJ/mol changes one 8-fold at 300 °C. The methods share their entropies, whose error can be tenfold too, and isn't in the spread.", "200 °C": {"log10_of_the_rate_per_s": {"ωB97M-V": -14.2, "PBE0-D3(BJ)": -14.0, "r²SCAN-D4": -12.5, "ωB97M(2)": -15.3, "CCSD(T)": -16.3}, "spread_across_methods_in_powers_of_ten": 3.8, "in_ωB97M-V": {"set_by": "the saddle", "ΔH_kJ_per_mol": 160, "log10_of_the_prefactor_of_exp(−ΔH/RT)_per_s": 3.5}}, "300 °C": {"log10_of_the_rate_per_s": {"ωB97M-V": -10.9, "PBE0-D3(BJ)": -10.8, "r²SCAN-D4": -9.5, "ωB97M(2)": -11.9, "CCSD(T)": -12.7}, "spread_across_methods_in_powers_of_ten": 3.1, "in_ωB97M-V": {"set_by": "the saddle", "ΔH_kJ_per_mol": 160, "log10_of_the_prefactor_of_exp(−ΔH/RT)_per_s": 3.6}}, "400 °C": {"log10_of_the_rate_per_s": {"ωB97M-V": -8.6, "PBE0-D3(BJ)": -8.5, "r²SCAN-D4": -7.4, "ωB97M(2)": -9.4, "CCSD(T)": -10.1}, "spread_across_methods_in_powers_of_ten": 2.7, "in_ωB97M-V": {"set_by": "the saddle", "ΔH_kJ_per_mol": 160, "log10_of_the_prefactor_of_exp(−ΔH/RT)_per_s": 3.8}}}, "species": [{"species": "Si5H12", "name": "neopentasilane", "formula": "H12Si5", "spin": "singlet", "starts_relaxed": {"by the learned potential": 16, "by DFT, until clearly higher": 1}, "in_PBE0-D3(BJ)": {"bonds_to_the_centre": [{"ligand": "SiH3", "count": 4, "distances_Å": {"Si–Si": 2.336}, "bond_order": 0.99, "relaxed_force_constant_N_per_m": 163, "ligand's_intrinsic_charge_e": 0.03}], "angles_degrees": {"Si–Si–Si": [109, 110]}, "centre's_charge_e": {"intrinsic": -0.14, "Bader": -0.01}, "dipole_moment_D": 0.01, "highest_filled_level_eV": -8.01, "orbital_gap_eV": 7.59, "zero_point_energy_kJ_per_mol": 263.5, "entropy_at_298_K_J_per_mol_K": 445, "strongest_harmonic_infrared_bands_[cm⁻¹,km/mol]": [[853, 1311], [940, 240], [2201, 244], [2217, 607]], "atoms_Å": "Si 0.000 0.000 0.000; Si -0.513 -2.237 0.436; H 0.234 -3.125 -0.494; H -1.969 -2.476 0.258; H -0.139 -2.588 1.832; Si -1.180 1.372 1.476; H -0.874 2.802 1.206; H -0.803 1.061 2.881; H -2.643 1.160 1.317; Si 2.294 0.335 0.281; H 3.057 -0.528 -0.659; H 2.696 -0.004 1.672; H 2.646 1.755 0.016; Si -0.600 0.518 -2.197; H 0.137 -0.353 -3.150; H -0.274 1.937 -2.499; H -2.060 0.312 -2.393"}}, {"species": "HF", "name": "hydrogen fluoride", "formula": "HF", "smiles": "F", "spin": "singlet"}, {"species": "Si(SiH3)3F", "name": "fluorotris(silyl)silane", "formula": "H9FSi4", "spin": "singlet", "starts_relaxed": {"by the learned potential": 16, "by DFT, until clearly higher": 1}, "in_PBE0-D3(BJ)": {"bonds_to_the_centre": [{"ligand": "SiH3", "count": 3, "distances_Å": {"Si–Si": 2.344}, "bond_order": 0.96, "relaxed_force_constant_N_per_m": 161, "ligand's_intrinsic_charge_e": -0.01}, {"ligand": "F", "count": 1, "distances_Å": {"Si–F": 1.621}, "bond_order": 0.64, "relaxed_force_constant_N_per_m": 454, "ligand's_intrinsic_charge_e": -0.56}], "angles_degrees": {"F–Si–Si": [109], "Si–Si–Si": [110]}, "centre's_charge_e": {"intrinsic": 0.58}, "dipole_moment_D": 1.07, "highest_filled_level_eV": -7.89, "orbital_gap_eV": 6.6, "zero_point_energy_kJ_per_mol": 204.0, "entropy_at_298_K_J_per_mol_K": 420, "strongest_harmonic_infrared_bands_[cm⁻¹,km/mol]": [[826, 106], [848, 749], [933, 136], [2202, 140], [2220, 467]], "atoms_Å": "Si 0.000 0.000 0.000; Si 2.083 0.300 -1.034; H 3.178 0.336 -0.030; H 2.300 -0.856 -1.945; H 2.110 1.555 -1.831; Si 0.008 -2.000 1.223; H 1.077 -1.992 2.256; H -1.304 -2.233 1.880; H 0.271 -3.108 0.264; Si -1.690 -0.071 -1.624; H -3.023 -0.273 -0.999; H -1.399 -1.221 -2.523; H -1.711 1.178 -2.429; F -0.280 1.240 1.006"}}, {"species": "SiH4", "name": "silane", "formula": "H4Si", "smiles": "[SiH4]", "spin": "singlet"}], "run_times": ["search over shapes, conformers and spins, with the learned potential OrbMol-v2, 4 runs (2 to 17 atoms): 10 to 26 s each on 4 vCPUs (AMD EPYC).", "PBE0-D3(BJ) relaxations and vibrations, in the DFT code (17 atoms): 84 s on 8 vCPUs (AMD EPYC).", "single points in four functionals, with PBE0's charges and bond orders, in the DFT code, 2 runs (17 to 19 atoms): 53 to 98 s each on 8 vCPUs (AMD EPYC).", "PBE0-D3(BJ) relaxations and vibrations, in the DFT code, 3 runs (2 to 14 atoms): 4 to 88 s each on 4 vCPUs (AMD EPYC).", "single points in four functionals, with PBE0's charges and bond orders, in the DFT code, 3 runs (2 to 14 atoms): 9 to 87 s each on 4 vCPUs (AMD EPYC).", "CCSD(T) in a triple-zeta basis, and MP2 in a quadruple-zeta one, in the DFT code, 3 runs (14 to 19 atoms): 47 to 183 s each on 16 vCPUs (AMD EPYC).", "CCSD(T) in a triple-zeta basis, and MP2 in a quadruple-zeta one, in the DFT code, 2 runs (2 to 5 atoms): 3 to 5 s each on 4 vCPUs (AMD EPYC).", "search for the saddle point, with the learned potential OrbMol-v2 (19 atoms): 336 s on 4 vCPUs (AMD EPYC).", "PBE0-D3(BJ) saddle search and vibrations, in the DFT code (19 atoms): 142 s on 8 vCPUs (AMD EPYC)."]}